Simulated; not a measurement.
{"formula": "NdCu3Fe4O12", "space_group": "Im-3", "property": "refractive index and optical absorption", "method": {"name": "r²SCAN+U by independent particles, moved to HSE06's gap, without excitons, local fields, phonons or spin–orbit coupling", "program": "our DFT code", "known_error": "We have no test on magnets or with 4f electrons held in the core, and in our tests on 54 other crystals with direct gaps over 1.2 eV, it missed the refractive index measured below the gap by 3% on average."}, "notes": ["The onsets share the error of HSE06's gap. In our tests on 44 magnetic insulators of 3d metals, HSE06 missed the measured gap, mostly an edge of absorption, by 0.7 eV on average, and was usually too wide.", "The remaining notes are on the crystal's structure and ground state.", "The measured crystal that matches it was made under high pressure, and may be only metastable at normal pressure.", "Nd is calculated as trivalent, with its 4f electrons held in the core, so their moment and levels are left out. Its PAW file is pslibrary's, regenerated with an added f projector that was set by agreement with VASP.", "In our tests on oxides, the gap in r²SCAN with a U missed measured ones by 0.5 eV on average, and was about as often too wide as too narrow.", "r²SCAN+U can choose the wrong magnetic order, or give one to a crystal that really has none."], "caution": "Some of these results are doubtful; see the notes after them.", "structure": {"cell": {"a": 7.401}, "sites": [["Nd", "2a", 0, 0, 0], ["Cu", "6b", 0, 0.5, 0.5], ["Fe", "8c", 0.25, 0.25, 0.25], ["O", "24g", 0, 0.1664, 0.3112]], "relaxed_in": "r²SCAN+U (U = 2.5 eV on Fe)", "starting_structure": "a measured one from the Crystallography Open Database"}, "values": {"refractive_index_at_long_wavelengths": 2.79, "electronic_permittivity": 7.8, "refractive_index_at_589_nm": 3.83, "abbe_number": null, "onset_of_direct_absorption_at_1_per_μm_eV": 2.11, "onset_above_band_gap_eV": 0.0, "onset_of_direct_absorption_at_10_per_μm_eV": 2.24, "direct_absorption_at_589_nm_per_μm": 0, "efficiency_of_an_ideal_solar_cell_0.5_μm_thick_by_direct_absorption_percent": 20.3}, "ground_state": {"method": "r²SCAN+U", "program": "our DFT code", "energy_above_hull_meV_per_atom": 0, "magnetic_order_without_4f_moments": "antiferromagnetic"}, "notes_on_the_results": {"notes": ["Every transition is moved up by 1.08 eV, which makes the least direct gap 2.11 eV, as in HSE06. That is also its band gap.", "The transition across r²SCAN+U's least direct gap is weak: its Kane energy 2|p|²/m is 0.18 eV, as a mean over polarisations. Several states lie at each end, and the Kane energy is summed over those at one end. The first transition at that point whose mean Kane energy is 1 eV or more lies 0.26 eV higher.", "Up to 9 eV, the mean ε₂, smoothed, has peaks of 14 at 2.5 eV, 12 at 5.2 eV and 5.1 at 8.8 eV.", "The index rises by 0.1054 from 656 to 486 nm, for an Abbe number of 27.0, which doesn't count, since the crystal absorbs at or near those wavelengths.", "Sunlight (AM1.5G) offers 12.3 mA/cm² above the band gap of 2.11 eV, of which a film 500 nm thick on a mirror, with no reflection at its front, absorbs 12.2. With only the radiative loss of a perfect absorber with that gap, a film's efficiency would be 20.3%. That is as uncertain as the absorption near the edge.", "The shift exceeds the gap that it corrects, so the strength of the absorption near the edge is uncertain. Where that absorption is strong, the index is uncertain too, even at long wavelengths. In a magnet one shift for all transitions is crude, and those within an ion's own shell, which colour many such crystals, are missing. The 4f electrons of Nd are held in the core, so every transition from or to them is missing, and the real crystal can absorb light below these onsets."]}, "run_times": {"this_property": ["Our DFT code, HSE06 single point with band energies (40 atoms, 3×3×3 k-mesh, bands at 4 k-points, spin-polarised): 6.1 min on 32 vCPUs (AMD EPYC).", "Our DFT code, r²SCAN+U single point with independent-particle optics, 2 runs (40 atoms, 5×5×5 k-mesh, spin-polarised): 32 s (1 k-point for the optics, 99 empty bands) and 14 min (148 empty bands) on 16 vCPUs (AMD EPYC).", "Together these used 7.0 vCPU-hours."]}}